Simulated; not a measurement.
{"material": "amorphous Ta₁O₁.₅₂N₀.₆₅ on GaN", "family": "amorphous insulators on GaN and silicon carbide", "design": {"channel": "GaN", "host": "Ta", "guest": null, "share": 0.2, "nitrogen": 0.3}, "what": "one periodic stack of amorphous Ta₁O₁.₅₂N₀.₆₅ and GaN(0001), with two interfaces", "formula": "Ga120Ta34H18N144O58", "method": "Quenched from the melt with the learned potential PET-MAD, and partly relaxed in r²SCAN with the channel's inner planes held. The barriers use this stack's line-up, HSE06 edges for the channel, and dielectric-dependent PBE0 edges for the vibrating glass. The channel is two mirrored halves, whose backs are capped with hydrogen and face each other across a gap.", "check_against_measurements": {"summary": "Barriers for holes were compared with 18 photoemission values from three groups, mostly of simple oxides on GaN. A change of insulator within one group's values was 0.63 eV off, against 1.03 eV for predicting no change, but among the metal oxides alone it was hardly better than predicting no change. Barriers for electrons failed the same check (1.6 eV off, no better than no change), and oxynitrides, the interface's own dipole and the other properties are unchecked.", "properties": {"barrier for holes": {"bar": "missed, with an error in a change of 0.63 eV, where 0.5 was allowed and predicting no change gives 1.03", "least_change_taken_as_resolved": "0.65 eV"}}, "failed": {"barrier for electrons": "an error in a change of 1.63 eV, against a bar of 0.50 and 1.60 for predicting no change"}}, "known_limit": "Against 12 measured cases on GaN and SiC, ten of this method's conduction edges were within about 0.8 eV, as often high as low. MgO's was about 3 eV too low, and that of an oxide of Al and Ti 1.5 eV too high. So a change in the barrier for electrons between insulators was no better than predicting none.", "caveats": ["By our own rule, a cell is partly crystallised if its cations' strongest Bragg peak is over half a perfect crystal's. Glassy ones have 0.15 to 0.4 of it, and some lie between.", "The hybrid's gaps of these glasses can miss those of real films by about 2 eV either way. Silica's is 9.9 eV against a measured 8.9 (Afanas'ev and Stesmans, 2000), and MgO's barriers on GaN are 2.3 eV for holes and 0.1 for electrons, against a measured 1.2 and 2.8 (Supardan and colleagues, 2019)."], "against_photoemission": "This very pair wasn't compared. In the check's Ta₂O₅ on GaN, the insulator's conduction edge over the channel's valence edge is 0.78 eV above one group's measured value, and the barrier for holes is 0.44 eV above one group's measured value. Nitrogen moves the valence edge, and this design may miss by another amount.", "quench_ps": 13.8, "partly_crystallised": false, "strongest_bragg_peak_of_the_cations": 0.222, "barriers_ev": {"electrons": 0.603, "holes": 0.057}, "r2scan_gap_at_one_k_point_ev": 1.972, "largest_force_left_ev_angstrom": 0.376, "structure_from_learned_potential": {"lattice_angstrom": [[9.567, 5.524, 0.0], [-9.567, 5.524, 0.0], [0.0, 0.0, 46.418]], "sites_fractional": [["Ga", 0.9962, 0.5025, 0.6072], ["Ga", 0.1687, 0.8324, 0.6047], ["Ga", 0.9959, 0.9975, 0.6028], ["Ga", 0.1646, 0.3315, 0.602], ["Ga", 0.3311, 0.6616, 0.6038], ["Ga", 0.3278, 0.1625, 0.6057], ["Ga", 0.4949, 0.4932, 0.6031], ["Ga", 0.6609, 0.8298, 0.603], ["Ga", 0.4962, 0.9955, 0.6039], ["Ga", 0.6615, 0.3306, 0.6048], ["Ga", 0.8341, 0.6671, 0.6054], ["Ga", 0.83, 0.1698, 0.6055], ["N", 0.1633, 0.6625, 0.591], ["N", 0.3314, 0.9978, 0.5903], ["N", 0.1619, 0.163, 0.5895], ["N", 0.3305, 0.4966, 0.5893], ["N", 0.4966, 0.829, 0.5895], ["N", 0.4952, 0.3276, 0.5905], ["N", 0.6656, 0.6629, 0.5911], ["N", 0.828, 0.0006, 0.5909], ["N", 0.6629, 0.1629, 0.5909], ["N", 0.8312, 0.5009, 0.5913], ["N", 0.0007, 0.8325, 0.5911], ["N", 0.9966, 0.3367, 0.5914], ["Ga", 0.1657, 0.6655, 0.549], ["Ga", 0.333, 0.9998, 0.5487], ["Ga", 0.1668, 0.166, 0.5481], ["Ga", 0.3331, 0.4999, 0.5479], ["Ga", 0.4995, 0.8329, 0.5481], ["Ga", 0.4993, 0.3319, 0.5487], ["Ga", 0.667, 0.6659, 0.5487], ["Ga", 0.8326, 0.0008, 0.5486], ["Ga", 0.6663, 0.166, 0.5488], ["Ga", 0.8336, 0.5003, 0.5492], ["Ga", 0.0004, 0.833, 0.5487], ["Ga", 0.999, 0.3344, 0.549], ["N", 0.0, 0.5, 0.5347], ["N", 0.1667, 0.8333, 0.5347], ["N", 0.0, 0.0, 0.5347], ["N", 0.1667, 0.3333, 0.5347], ["N", 0.3333, 0.6667, 0.5347], ["N", 0.3333, 0.1667, 0.5347], ["N", 0.5, 0.5, 0.5347], ["N", 0.6667, 0.8333, 0.5347], ["N", 0.5, 0.0, 0.5347], ["N", 0.6667, 0.3333, 0.5347], ["N", 0.8333, 0.6667, 0.5347], ["N", 0.8333, 0.1667, 0.5347], ["Ga", 0.0, 0.5, 0.4926], ["Ga", 0.1667, 0.8333, 0.4926], ["Ga", 0.0, 0.0, 0.4926], ["Ga", 0.1667, 0.3333, 0.4926], ["Ga", 0.3333, 0.6667, 0.4926], ["Ga", 0.3333, 0.1667, 0.4926], ["Ga", 0.5, 0.5, 0.4926], ["Ga", 0.6667, 0.8333, 0.4926], ["Ga", 0.5, 0.0, 0.4926], ["Ga", 0.6667, 0.3333, 0.4926], ["Ga", 0.8333, 0.6667, 0.4926], ["Ga", 0.8333, 0.1667, 0.4926], ["N", 0.1667, 0.6667, 0.4788], ["N", 0.3333, 1.0, 0.4788], ["N", 0.1667, 0.1667, 0.4788], ["N", 0.3333, 0.5, 0.4788], ["N", 0.5, 0.8333, 0.4788], ["N", 0.5, 0.3333, 0.4788], ["N", 0.6667, 0.6667, 0.4788], ["N", 0.8333, 1.0, 0.4788], ["N", 0.6667, 0.1667, 0.4788], ["N", 0.8333, 0.5, 0.4788], ["N", 0.0, 0.8333, 0.4788], ["N", 1.0, 0.3333, 0.4788], ["Ga", 0.1667, 0.6667, 0.4366], ["Ga", 0.3333, 1.0, 0.4366], ["Ga", 0.1667, 0.1667, 0.4366], ["Ga", 0.3333, 0.5, 0.4366], ["Ga", 0.5, 0.8333, 0.4366], ["Ga", 0.5, 0.3333, 0.4366], ["Ga", 0.6667, 0.6667, 0.4366], ["Ga", 0.8333, 1.0, 0.4366], ["Ga", 0.6667, 0.1667, 0.4366], ["Ga", 0.8333, 0.5, 0.4366], ["Ga", 0.0, 0.8333, 0.4366], ["Ga", 1.0, 0.3333, 0.4366], ["N", 0.0, 0.5, 0.4228], ["N", 0.1667, 0.8333, 0.4228], ["N", 0.0, 0.0, 0.4228], ["N", 0.1667, 0.3333, 0.4228], ["N", 0.3333, 0.6667, 0.4228], ["N", 0.3333, 0.1667, 0.4228], ["N", 0.5, 0.5, 0.4228], ["N", 0.6667, 0.8333, 0.4228], ["N", 0.5, 0.0, 0.4228], ["N", 0.6667, 0.3333, 0.4228], ["N", 0.8333, 0.6667, 0.4228], ["N", 0.8333, 0.1667, 0.4228], ["Ga", 0.0, 0.5, 0.3806], ["Ga", 0.1667, 0.8333, 0.3806], ["Ga", 0.0, 0.0, 0.3806], ["Ga", 0.1667, 0.3333, 0.3806], ["Ga", 0.3333, 0.6667, 0.3806], ["Ga", 0.3333, 0.1667, 0.3806], ["Ga", 0.5, 0.5, 0.3806], ["Ga", 0.6667, 0.8333, 0.3806], ["Ga", 0.5, 0.0, 0.3806], ["Ga", 0.6667, 0.3333, 0.3806], ["Ga", 0.8333, 0.6667, 0.3806], ["Ga", 0.8333, 0.1667, 0.3806], ["N", 0.1667, 0.6667, 0.3669], ["N", 0.3333, 1.0, 0.3669], ["N", 0.1667, 0.1667, 0.3669], ["N", 0.3333, 0.5, 0.3669], ["N", 0.5, 0.8333, 0.3669], ["N", 0.5, 0.3333, 0.3669], ["N", 0.6667, 0.6667, 0.3669], ["N", 0.8333, 1.0, 0.3669], ["N", 0.6667, 0.1667, 0.3669], ["N", 0.8333, 0.5, 0.3669], ["N", 0.0, 0.8333, 0.3669], ["N", 1.0, 0.3333, 0.3669], ["H", 0.3333, 1.0, 0.3449], ["H", 0.1667, 0.1667, 0.3449], ["H", 0.3333, 0.5, 0.3449], ["H", 0.5, 0.8333, 0.3449], ["H", 0.6667, 0.6667, 0.3449], ["H", 0.6667, 0.1667, 0.3449], ["H", 0.8333, 0.5, 0.3449], ["H", 0.0, 0.8333, 0.3449], ["H", 1.0, 0.3333, 0.3449], ["Ga", 0.0011, 0.5044, 0.9988], ["Ga", 0.1667, 0.8324, 0.0008], ["Ga", 0.0065, 0.0052, 0.9989], ["Ga", 0.1687, 0.3334, 0.0043], ["Ga", 0.3352, 0.6664, 0.9963], ["Ga", 0.3339, 0.1656, 0.0015], ["Ga", 0.5028, 0.503, 0.0011], ["Ga", 0.6696, 0.8331, 0.0013], ["Ga", 0.5019, 0.0001, 0.0001], ["Ga", 0.6678, 0.3389, 0.9992], ["Ga", 0.8359, 0.6704, 0.9987], ["Ga", 0.8352, 0.1686, 0.0083], ["N", 0.1702, 0.6664, 0.0132], ["N", 0.3357, 0.9981, 0.0139], ["N", 0.1686, 0.1664, 0.0153], ["N", 0.3358, 0.503, 0.0138], ["N", 0.5017, 0.8335, 0.0128], ["N", 0.4998, 0.333, 0.014], ["N", 0.6704, 0.6682, 0.0148], ["N", 0.8383, 0.0031, 0.0145], ["N", 0.6674, 0.1705, 0.0134], ["N", 0.8351, 0.503, 0.0135], ["N", 0.0013, 0.8362, 0.0139], ["N", 0.9998, 0.3382, 0.0153], ["Ga", 0.1677, 0.6665, 0.0553], ["Ga", 0.3331, 0.9992, 0.056], ["Ga", 0.1666, 0.1654, 0.0567], ["Ga", 0.335, 0.5021, 0.0559], ["Ga", 0.4994, 0.8324, 0.0553], ["Ga", 0.4999, 0.3334, 0.056], ["Ga", 0.6679, 0.6665, 0.0562], ["Ga", 0.8344, 0.9985, 0.0569], ["Ga", 0.6647, 0.1674, 0.0566], ["Ga", 0.834, 0.501, 0.0554], ["Ga", 0.9998, 0.8331, 0.0557], ["Ga", 0.0012, 0.3362, 0.0574], ["N", 0.0, 0.5, 0.0697], ["N", 0.1667, 0.8333, 0.0697], ["N", 0.0, 0.0, 0.0697], ["N", 0.1667, 0.3333, 0.0697], ["N", 0.3333, 0.6667, 0.0697], ["N", 0.3333, 0.1667, 0.0697], ["N", 0.5, 0.5, 0.0697], ["N", 0.6667, 0.8333, 0.0697], ["N", 0.5, 0.0, 0.0697], ["N", 0.6667, 0.3333, 0.0697], ["N", 0.8333, 0.6667, 0.0697], ["N", 0.8333, 0.1667, 0.0697], ["Ga", 0.0, 0.5, 0.1119], ["Ga", 0.1667, 0.8333, 0.1119], ["Ga", 0.0, 0.0, 0.1119], ["Ga", 0.1667, 0.3333, 0.1119], ["Ga", 0.3333, 0.6667, 0.1119], ["Ga", 0.3333, 0.1667, 0.1119], ["Ga", 0.5, 0.5, 0.1119], ["Ga", 0.6667, 0.8333, 0.1119], ["Ga", 0.5, 0.0, 0.1119], ["Ga", 0.6667, 0.3333, 0.1119], ["Ga", 0.8333, 0.6667, 0.1119], ["Ga", 0.8333, 0.1667, 0.1119], ["N", 0.1667, 0.6667, 0.1257], ["N", 0.3333, 1.0, 0.1257], ["N", 0.1667, 0.1667, 0.1257], ["N", 0.3333, 0.5, 0.1257], ["N", 0.5, 0.8333, 0.1257], ["N", 0.5, 0.3333, 0.1257], ["N", 0.6667, 0.6667, 0.1257], ["N", 0.8333, 1.0, 0.1257], ["N", 0.6667, 0.1667, 0.1257], ["N", 0.8333, 0.5, 0.1257], ["N", 0.0, 0.8333, 0.1257], ["N", 1.0, 0.3333, 0.1257], ["Ga", 0.1667, 0.6667, 0.1679], ["Ga", 0.3333, 1.0, 0.1679], ["Ga", 0.1667, 0.1667, 0.1679], ["Ga", 0.3333, 0.5, 0.1679], ["Ga", 0.5, 0.8333, 0.1679], ["Ga", 0.5, 0.3333, 0.1679], ["Ga", 0.6667, 0.6667, 0.1679], ["Ga", 0.8333, 1.0, 0.1679], ["Ga", 0.6667, 0.1667, 0.1679], ["Ga", 0.8333, 0.5, 0.1679], ["Ga", 0.0, 0.8333, 0.1679], ["Ga", 1.0, 0.3333, 0.1679], ["N", 0.0, 0.5, 0.1816], ["N", 0.1667, 0.8333, 0.1816], ["N", 0.0, 0.0, 0.1816], ["N", 0.1667, 0.3333, 0.1816], ["N", 0.3333, 0.6667, 0.1816], ["N", 0.3333, 0.1667, 0.1816], ["N", 0.5, 0.5, 0.1816], ["N", 0.6667, 0.8333, 0.1816], ["N", 0.5, 0.0, 0.1816], ["N", 0.6667, 0.3333, 0.1816], ["N", 0.8333, 0.6667, 0.1816], ["N", 0.8333, 0.1667, 0.1816], ["Ga", 0.0, 0.5, 0.2238], ["Ga", 0.1667, 0.8333, 0.2238], ["Ga", 0.0, 0.0, 0.2238], ["Ga", 0.1667, 0.3333, 0.2238], ["Ga", 0.3333, 0.6667, 0.2238], ["Ga", 0.3333, 0.1667, 0.2238], ["Ga", 0.5, 0.5, 0.2238], ["Ga", 0.6667, 0.8333, 0.2238], ["Ga", 0.5, 0.0, 0.2238], ["Ga", 0.6667, 0.3333, 0.2238], ["Ga", 0.8333, 0.6667, 0.2238], ["Ga", 0.8333, 0.1667, 0.2238], ["N", 0.1667, 0.6667, 0.2376], ["N", 0.3333, 1.0, 0.2376], ["N", 0.1667, 0.1667, 0.2376], ["N", 0.3333, 0.5, 0.2376], ["N", 0.5, 0.8333, 0.2376], ["N", 0.5, 0.3333, 0.2376], ["N", 0.6667, 0.6667, 0.2376], ["N", 0.8333, 1.0, 0.2376], ["N", 0.6667, 0.1667, 0.2376], ["N", 0.8333, 0.5, 0.2376], ["N", 0.0, 0.8333, 0.2376], ["N", 1.0, 0.3333, 0.2376], ["H", 0.3333, 1.0, 0.2596], ["H", 0.1667, 0.1667, 0.2596], ["H", 0.3333, 0.5, 0.2596], ["H", 0.5, 0.8333, 0.2596], ["H", 0.6667, 0.6667, 0.2596], ["H", 0.6667, 0.1667, 0.2596], ["H", 0.8333, 0.5, 0.2596], ["H", 0.0, 0.8333, 0.2596], ["H", 1.0, 0.3333, 0.2596], ["O", 0.3095, 0.1338, 0.9626], ["O", 0.4916, 0.8482, 0.9085], ["O", 0.8321, 0.5846, 0.7479], ["Ta", 0.936, 0.4701, 0.7455], ["Ta", 0.6255, 0.7728, 0.8872], ["Ta", 0.1821, 0.042, 0.9335], ["N", 0.125, 0.1454, 0.6954], ["N", 0.6245, 0.6348, 0.6887], ["Ta", 0.4519, 0.2371, 0.8268], ["O", 0.9761, 0.5152, 0.6484], ["N", 0.9315, 0.1195, 0.8563], ["N", 0.448, 0.6031, 0.8906], ["Ta", 0.8072, 0.3339, 0.6704], ["Ta", 0.3215, 0.5962, 0.7285], ["N", 0.0933, 0.2959, 0.8052], ["N", 0.0811, 0.8114, 0.8151], ["O", 0.8642, 0.7036, 0.6462], ["Ta", 0.5236, 0.1516, 0.7136], ["O", 0.085, 0.5207, 0.8337], ["N", 0.0169, 0.0007, 0.958], ["O", 0.7306, 0.7873, 0.853], ["O", 0.1213, 0.3038, 0.9663], ["O", 0.3301, 0.0062, 0.9146], ["N", 0.9311, 0.984, 0.802], ["Ta", 0.6631, 0.82, 0.768], ["O", 0.0901, 0.9116, 0.7542], ["O", 0.5229, 0.4046, 0.9081], ["Ta", 0.017, 0.6755, 0.9351], ["Ta", 0.0101, 0.6791, 0.6751], ["Ta", 0.6517, 0.1482, 0.7799], ["O", 0.4589, 0.4751, 0.642], ["O", 0.2644, 0.4227, 0.75], ["N", 0.6977, 0.1559, 0.6989], ["O", 0.5341, 0.5212, 0.9622], ["N", 0.0028, 0.5036, 0.9572], ["O", 0.0232, 0.8496, 0.9161], ["Ta", 0.6746, 0.5009, 0.7778], ["Ta", 0.3416, 0.8084, 0.6657], ["Ta", 0.0084, 0.1584, 0.6629], ["N", 0.8972, 0.5086, 0.7011], ["O", 0.3888, 0.9967, 0.6919], ["O", 0.163, 0.6806, 0.9106], ["Ta", 0.3479, 0.3705, 0.8891], ["O", 0.4261, 0.7411, 0.6965], ["Ta", 0.3221, 0.6526, 0.9174], ["N", 0.8417, 0.9706, 0.6947], ["N", 0.74, 0.3323, 0.7659], ["N", 0.7147, 0.0222, 0.7551], ["O", 0.2096, 0.3846, 0.8634], ["O", 0.5763, 0.4749, 0.7406], ["N", 0.6891, 0.3289, 0.6439], ["O", 0.7185, 0.8475, 0.9635], ["O", 0.471, 0.9526, 0.6424], ["Ta", 0.7853, 0.4148, 0.8753], ["O", 0.1441, 0.5657, 0.7343], ["O", 0.9836, 0.2732, 0.694], ["O", 0.142, 0.2984, 0.6412], ["Ta", 0.7768, 0.7974, 0.6694], ["N", 0.3418, 0.6613, 0.9559], ["N", 0.9526, 0.2918, 0.746], ["O", 0.5277, 0.0238, 0.9605], ["O", 0.1732, 0.8001, 0.6444], ["O", 0.2182, 0.1993, 0.9116], ["O", 0.8047, 0.5373, 0.8072], ["O", 0.6434, 0.3509, 0.6982], ["Ta", 0.9941, 0.6151, 0.8183], ["O", 0.0181, 0.559, 0.7801], ["Ta", 0.6565, 0.5009, 0.938], ["Ta", 0.7125, 0.5383, 0.7115], ["O", 0.1965, 0.4457, 0.9139], ["O", 0.3899, 0.2126, 0.7104], ["O", 0.6714, 0.6647, 0.7858], ["O", 0.8249, 0.5114, 0.9125], ["Ta", 0.0972, 0.9598, 0.794], ["Ta", 0.1282, 0.2935, 0.7238], ["O", 0.7897, 0.9459, 0.9087], ["N", 0.8424, 0.6737, 0.9569], ["O", 0.6478, 0.1566, 0.9023], ["O", 0.097, 0.9017, 0.6908], ["Ta", 0.0527, 0.3359, 0.8431], ["N", 0.0287, 0.1128, 0.7457], ["N", 0.293, 0.1307, 0.6445], ["O", 0.4839, 0.7143, 0.7525], ["O", 0.5098, 0.3763, 0.7995], ["O", 0.902, 0.5771, 0.8568], ["O", 0.5003, 0.0812, 0.7507], ["O", 0.6276, 0.3234, 0.8516], ["O", 0.8788, 0.7307, 0.7], ["Ta", 0.498, 0.0149, 0.9217], ["O", 0.6606, 0.3608, 0.96], ["O", 0.2704, 0.1062, 0.8077], ["N", 0.3391, 0.6574, 0.6444], ["O", 0.5319, 0.1252, 0.8107], ["O", 0.9511, 0.9863, 0.6426], ["Ta", 0.9889, 0.9418, 0.7224], ["O", 0.9025, 0.2086, 0.9242], ["Ta", 0.9561, 0.17, 0.7814], ["Ta", 0.8142, 0.1248, 0.8865], ["Ta", 0.0484, 0.3699, 0.9399], ["O", 0.6332, 0.8735, 0.8052], ["O", 0.145, 0.8127, 0.9609], ["Ta", 0.7899, 0.9588, 0.8322], ["O", 0.857, 0.1982, 0.6465], ["O", 0.8138, 0.8388, 0.7441], ["O", 0.6615, 0.9668, 0.865], ["O", 0.1753, 0.7158, 0.6922], ["O", 0.7066, 0.6903, 0.9115], ["O", 0.6514, 0.7997, 0.6429], ["N", 0.8888, 0.3211, 0.8714], ["Ta", 0.4316, 0.5792, 0.6694], ["Ta", 0.8509, 0.8526, 0.9384], ["N", 0.3732, 0.2773, 0.8591], ["Ta", 0.261, 0.0838, 0.6818], ["Ta", 0.8144, 0.1063, 0.7195], ["N", 0.2928, 0.4622, 0.6971], ["O", 0.7992, 0.1463, 0.8063]]}, "structure_after_r2scan": {"lattice_angstrom": [[9.567, 5.524, 0.0], [-9.567, 5.524, 0.0], [0.0, 0.0, 46.418]], "sites_fractional": [["Ga", 0.0004, 0.5044, 0.6065], ["Ga", 0.1734, 0.8346, 0.6045], ["Ga", 0.0006, 0.9999, 0.6026], ["Ga", 0.1686, 0.3343, 0.602], ["Ga", 0.3365, 0.6654, 0.6045], ["Ga", 0.3321, 0.1647, 0.6067], ["Ga", 0.4983, 0.4957, 0.6032], ["Ga", 0.6654, 0.8326, 0.6029], ["Ga", 0.5013, 0.9989, 0.6032], ["Ga", 0.6665, 0.333, 0.6045], ["Ga", 0.8388, 0.6698, 0.605], ["Ga", 0.8351, 0.1714, 0.606], ["N", 0.1681, 0.6652, 0.591], ["N", 0.3352, 0.0009, 0.5904], ["N", 0.1671, 0.1658, 0.5899], ["N", 0.3342, 0.4997, 0.5895], ["N", 0.5011, 0.8316, 0.5894], ["N", 0.499, 0.3298, 0.5908], ["N", 0.6694, 0.6651, 0.5911], ["N", 0.8327, 0.0027, 0.5908], ["N", 0.6687, 0.1657, 0.5907], ["N", 0.8356, 0.5037, 0.591], ["N", 0.0053, 0.835, 0.5909], ["N", 0.0003, 0.3381, 0.5914], ["Ga", 0.1665, 0.6659, 0.549], ["Ga", 0.3334, 0.0004, 0.5488], ["Ga", 0.1675, 0.1665, 0.5483], ["Ga", 0.3335, 0.5005, 0.548], ["Ga", 0.4998, 0.833, 0.5481], ["Ga", 0.4995, 0.332, 0.5489], ["Ga", 0.6673, 0.6661, 0.5487], ["Ga", 0.833, 0.0012, 0.5486], ["Ga", 0.6672, 0.1663, 0.5488], ["Ga", 0.834, 0.5007, 0.549], ["Ga", 0.001, 0.8333, 0.5486], ["Ga", 0.9995, 0.3344, 0.549], ["N", 0.0, 0.5, 0.5347], ["N", 0.1667, 0.8333, 0.5347], ["N", 0.0, 0.0, 0.5347], ["N", 0.1667, 0.3333, 0.5347], ["N", 0.3333, 0.6667, 0.5347], ["N", 0.3333, 0.1667, 0.5347], ["N", 0.5, 0.5, 0.5347], ["N", 0.6667, 0.8333, 0.5347], ["N", 0.5, 0.0, 0.5347], ["N", 0.6667, 0.3333, 0.5347], ["N", 0.8333, 0.6667, 0.5347], ["N", 0.8333, 0.1667, 0.5347], ["Ga", 0.0, 0.5, 0.4926], ["Ga", 0.1667, 0.8333, 0.4926], ["Ga", 0.0, 0.0, 0.4926], ["Ga", 0.1667, 0.3333, 0.4926], ["Ga", 0.3333, 0.6667, 0.4926], ["Ga", 0.3333, 0.1667, 0.4926], ["Ga", 0.5, 0.5, 0.4926], ["Ga", 0.6667, 0.8333, 0.4926], ["Ga", 0.5, 0.0, 0.4926], ["Ga", 0.6667, 0.3333, 0.4926], ["Ga", 0.8333, 0.6667, 0.4926], ["Ga", 0.8333, 0.1667, 0.4926], ["N", 0.1667, 0.6667, 0.4788], ["N", 0.3333, 1.0, 0.4788], ["N", 0.1667, 0.1667, 0.4788], ["N", 0.3333, 0.5, 0.4788], ["N", 0.5, 0.8333, 0.4788], ["N", 0.5, 0.3333, 0.4788], ["N", 0.6667, 0.6667, 0.4788], ["N", 0.8333, 1.0, 0.4788], ["N", 0.6667, 0.1667, 0.4788], ["N", 0.8333, 0.5, 0.4788], ["N", 0.0, 0.8333, 0.4788], ["N", 1.0, 0.3333, 0.4788], ["Ga", 0.1667, 0.6667, 0.4366], ["Ga", 0.3333, 1.0, 0.4366], ["Ga", 0.1667, 0.1667, 0.4366], ["Ga", 0.3333, 0.5, 0.4366], ["Ga", 0.5, 0.8333, 0.4366], ["Ga", 0.5, 0.3333, 0.4366], ["Ga", 0.6667, 0.6667, 0.4366], ["Ga", 0.8333, 1.0, 0.4366], ["Ga", 0.6667, 0.1667, 0.4366], ["Ga", 0.8333, 0.5, 0.4366], ["Ga", 0.0, 0.8333, 0.4366], ["Ga", 1.0, 0.3333, 0.4366], ["N", 0.0, 0.5, 0.4228], ["N", 0.1667, 0.8333, 0.4228], ["N", 0.0, 0.0, 0.4228], ["N", 0.1667, 0.3333, 0.4228], ["N", 0.3333, 0.6667, 0.4228], ["N", 0.3333, 0.1667, 0.4228], ["N", 0.5, 0.5, 0.4228], ["N", 0.6667, 0.8333, 0.4228], ["N", 0.5, 0.0, 0.4228], ["N", 0.6667, 0.3333, 0.4228], ["N", 0.8333, 0.6667, 0.4228], ["N", 0.8333, 0.1667, 0.4228], ["Ga", 0.0, 0.5, 0.3806], ["Ga", 0.1667, 0.8333, 0.3806], ["Ga", 0.0, 0.0, 0.3806], ["Ga", 0.1667, 0.3333, 0.3806], ["Ga", 0.3333, 0.6667, 0.3806], ["Ga", 0.3333, 0.1667, 0.3806], ["Ga", 0.5, 0.5, 0.3806], ["Ga", 0.6667, 0.8333, 0.3806], ["Ga", 0.5, 0.0, 0.3806], ["Ga", 0.6667, 0.3333, 0.3806], ["Ga", 0.8333, 0.6667, 0.3806], ["Ga", 0.8333, 0.1667, 0.3806], ["N", 0.1667, 0.6667, 0.3669], ["N", 0.3333, 1.0, 0.3669], ["N", 0.1667, 0.1667, 0.3669], ["N", 0.3333, 0.5, 0.3669], ["N", 0.5, 0.8333, 0.3669], ["N", 0.5, 0.3333, 0.3669], ["N", 0.6667, 0.6667, 0.3669], ["N", 0.8333, 1.0, 0.3669], ["N", 0.6667, 0.1667, 0.3669], ["N", 0.8333, 0.5, 0.3669], ["N", 0.0, 0.8333, 0.3669], ["N", 1.0, 0.3333, 0.3669], ["H", 0.3333, 1.0, 0.3449], ["H", 0.1667, 0.1667, 0.3449], ["H", 0.3333, 0.5, 0.3449], ["H", 0.5, 0.8333, 0.3449], ["H", 0.6667, 0.6667, 0.3449], ["H", 0.6667, 0.1667, 0.3449], ["H", 0.8333, 0.5, 0.3449], ["H", 0.0, 0.8333, 0.3449], ["H", 1.0, 0.3333, 0.3449], ["Ga", 0.9997, 0.504, 0.9988], ["Ga", 0.1638, 0.8306, 0.9998], ["Ga", 0.0044, 0.0043, 0.9978], ["Ga", 0.1645, 0.3319, 0.0038], ["Ga", 0.3341, 0.6671, 0.9968], ["Ga", 0.3322, 0.1639, 0.0008], ["Ga", 0.5007, 0.5005, 0.999], ["Ga", 0.6679, 0.8324, 0.0012], ["Ga", 0.4999, 0.9989, 0.0006], ["Ga", 0.6676, 0.3384, 0.999], ["Ga", 0.834, 0.6693, 0.9982], ["Ga", 0.8357, 0.1694, 0.0077], ["N", 0.1689, 0.6666, 0.0134], ["N", 0.3329, 0.9968, 0.0138], ["N", 0.1672, 0.1658, 0.0147], ["N", 0.3341, 0.5006, 0.013], ["N", 0.5011, 0.8331, 0.0133], ["N", 0.4984, 0.3319, 0.0133], ["N", 0.6665, 0.6653, 0.0141], ["N", 0.8372, 0.0027, 0.0141], ["N", 0.6667, 0.1698, 0.0133], ["N", 0.8337, 0.5028, 0.0135], ["N", 0.9994, 0.8357, 0.0135], ["N", 0.9989, 0.3391, 0.0159], ["Ga", 0.1673, 0.6667, 0.0552], ["Ga", 0.3323, 0.9988, 0.0558], ["Ga", 0.1664, 0.1653, 0.0563], ["Ga", 0.3349, 0.5016, 0.0554], ["Ga", 0.4994, 0.8324, 0.0555], ["Ga", 0.4996, 0.3336, 0.0555], ["Ga", 0.6672, 0.6657, 0.0557], ["Ga", 0.8345, 0.9985, 0.0566], ["Ga", 0.6649, 0.1676, 0.0564], ["Ga", 0.8338, 0.5011, 0.0553], ["Ga", 0.9995, 0.8331, 0.0553], ["Ga", 0.001, 0.3363, 0.0575], ["N", 0.0, 0.5, 0.0697], ["N", 0.1667, 0.8333, 0.0697], ["N", 0.0, 0.0, 0.0697], ["N", 0.1667, 0.3333, 0.0697], ["N", 0.3333, 0.6667, 0.0697], ["N", 0.3333, 0.1667, 0.0697], ["N", 0.5, 0.5, 0.0697], ["N", 0.6667, 0.8333, 0.0697], ["N", 0.5, 0.0, 0.0697], ["N", 0.6667, 0.3333, 0.0697], ["N", 0.8333, 0.6667, 0.0697], ["N", 0.8333, 0.1667, 0.0697], ["Ga", 0.0, 0.5, 0.1119], ["Ga", 0.1667, 0.8333, 0.1119], ["Ga", 0.0, 0.0, 0.1119], ["Ga", 0.1667, 0.3333, 0.1119], ["Ga", 0.3333, 0.6667, 0.1119], ["Ga", 0.3333, 0.1667, 0.1119], ["Ga", 0.5, 0.5, 0.1119], ["Ga", 0.6667, 0.8333, 0.1119], ["Ga", 0.5, 0.0, 0.1119], ["Ga", 0.6667, 0.3333, 0.1119], ["Ga", 0.8333, 0.6667, 0.1119], ["Ga", 0.8333, 0.1667, 0.1119], ["N", 0.1667, 0.6667, 0.1257], ["N", 0.3333, 1.0, 0.1257], ["N", 0.1667, 0.1667, 0.1257], ["N", 0.3333, 0.5, 0.1257], ["N", 0.5, 0.8333, 0.1257], ["N", 0.5, 0.3333, 0.1257], ["N", 0.6667, 0.6667, 0.1257], ["N", 0.8333, 1.0, 0.1257], ["N", 0.6667, 0.1667, 0.1257], ["N", 0.8333, 0.5, 0.1257], ["N", 0.0, 0.8333, 0.1257], ["N", 1.0, 0.3333, 0.1257], ["Ga", 0.1667, 0.6667, 0.1679], ["Ga", 0.3333, 1.0, 0.1679], ["Ga", 0.1667, 0.1667, 0.1679], ["Ga", 0.3333, 0.5, 0.1679], ["Ga", 0.5, 0.8333, 0.1679], ["Ga", 0.5, 0.3333, 0.1679], ["Ga", 0.6667, 0.6667, 0.1679], ["Ga", 0.8333, 1.0, 0.1679], ["Ga", 0.6667, 0.1667, 0.1679], ["Ga", 0.8333, 0.5, 0.1679], ["Ga", 0.0, 0.8333, 0.1679], ["Ga", 1.0, 0.3333, 0.1679], ["N", 0.0, 0.5, 0.1816], ["N", 0.1667, 0.8333, 0.1816], ["N", 0.0, 0.0, 0.1816], ["N", 0.1667, 0.3333, 0.1816], ["N", 0.3333, 0.6667, 0.1816], ["N", 0.3333, 0.1667, 0.1816], ["N", 0.5, 0.5, 0.1816], ["N", 0.6667, 0.8333, 0.1816], ["N", 0.5, 0.0, 0.1816], ["N", 0.6667, 0.3333, 0.1816], ["N", 0.8333, 0.6667, 0.1816], ["N", 0.8333, 0.1667, 0.1816], ["Ga", 0.0, 0.5, 0.2238], ["Ga", 0.1667, 0.8333, 0.2238], ["Ga", 0.0, 0.0, 0.2238], ["Ga", 0.1667, 0.3333, 0.2238], ["Ga", 0.3333, 0.6667, 0.2238], ["Ga", 0.3333, 0.1667, 0.2238], ["Ga", 0.5, 0.5, 0.2238], ["Ga", 0.6667, 0.8333, 0.2238], ["Ga", 0.5, 0.0, 0.2238], ["Ga", 0.6667, 0.3333, 0.2238], ["Ga", 0.8333, 0.6667, 0.2238], ["Ga", 0.8333, 0.1667, 0.2238], ["N", 0.1667, 0.6667, 0.2376], ["N", 0.3333, 1.0, 0.2376], ["N", 0.1667, 0.1667, 0.2376], ["N", 0.3333, 0.5, 0.2376], ["N", 0.5, 0.8333, 0.2376], ["N", 0.5, 0.3333, 0.2376], ["N", 0.6667, 0.6667, 0.2376], ["N", 0.8333, 1.0, 0.2376], ["N", 0.6667, 0.1667, 0.2376], ["N", 0.8333, 0.5, 0.2376], ["N", 0.0, 0.8333, 0.2376], ["N", 1.0, 0.3333, 0.2376], ["H", 0.3333, 1.0, 0.2596], ["H", 0.1667, 0.1667, 0.2596], ["H", 0.3333, 0.5, 0.2596], ["H", 0.5, 0.8333, 0.2596], ["H", 0.6667, 0.6667, 0.2596], ["H", 0.6667, 0.1667, 0.2596], ["H", 0.8333, 0.5, 0.2596], ["H", 0.0, 0.8333, 0.2596], ["H", 1.0, 0.3333, 0.2596], ["O", 0.3036, 0.1296, 0.9619], ["O", 0.481, 0.8334, 0.9076], ["O", 0.821, 0.5568, 0.7482], ["Ta", 0.9581, 0.4799, 0.7434], ["Ta", 0.619, 0.7664, 0.8865], ["Ta", 0.1777, 0.0372, 0.9327], ["N", 0.1458, 0.1574, 0.6967], ["N", 0.6388, 0.6437, 0.6875], ["Ta", 0.4265, 0.2214, 0.823], ["O", 0.9868, 0.5207, 0.6477], ["N", 0.9106, 0.1155, 0.8557], ["N", 0.4414, 0.5899, 0.8907], ["Ta", 0.8149, 0.3344, 0.6701], ["Ta", 0.333, 0.6107, 0.7288], ["N", 0.0756, 0.2944, 0.8068], ["N", 0.0234, 0.7791, 0.814], ["O", 0.8768, 0.7102, 0.6456], ["Ta", 0.547, 0.1636, 0.7198], ["O", 0.0495, 0.5113, 0.8373], ["N", 0.0101, 0.9968, 0.9569], ["O", 0.717, 0.7826, 0.8516], ["O", 0.093, 0.2865, 0.9672], ["O", 0.312, 0.9862, 0.9142], ["N", 0.9047, 0.9733, 0.8003], ["Ta", 0.6799, 0.8218, 0.7677], ["O", 0.0882, 0.9067, 0.755], ["O", 0.5634, 0.3982, 0.9016], ["Ta", 0.0092, 0.6687, 0.9335], ["Ta", 0.0229, 0.682, 0.6744], ["Ta", 0.619, 0.1098, 0.7775], ["O", 0.4653, 0.4831, 0.6422], ["O", 0.2692, 0.4362, 0.7507], ["N", 0.705, 0.1565, 0.6979], ["O", 0.5257, 0.5058, 0.9595], ["N", 0.9968, 0.499, 0.9577], ["O", 0.0149, 0.8428, 0.9157], ["Ta", 0.6506, 0.4873, 0.7752], ["Ta", 0.3572, 0.8256, 0.6664], ["Ta", 0.0274, 0.1646, 0.6633], ["N", 0.9127, 0.5121, 0.7005], ["O", 0.4069, 0.0074, 0.692], ["O", 0.1574, 0.6681, 0.9105], ["Ta", 0.3372, 0.3714, 0.886], ["O", 0.4385, 0.7507, 0.6969], ["Ta", 0.3158, 0.6415, 0.9186], ["N", 0.8594, 0.9775, 0.6949], ["N", 0.6744, 0.2726, 0.7556], ["N", 0.7335, 0.0204, 0.7543], ["O", 0.1776, 0.3689, 0.8666], ["O", 0.5768, 0.4886, 0.7372], ["N", 0.702, 0.3315, 0.643], ["O", 0.7123, 0.8433, 0.9632], ["O", 0.4828, 0.9634, 0.6417], ["Ta", 0.727, 0.3911, 0.8763], ["O", 0.1551, 0.5897, 0.7368], ["O", 0.9963, 0.2752, 0.6946], ["O", 0.1554, 0.3072, 0.6415], ["Ta", 0.7916, 0.8042, 0.6689], ["N", 0.3406, 0.6644, 0.9568], ["N", 0.9565, 0.2984, 0.746], ["O", 0.515, 0.0123, 0.961], ["O", 0.1851, 0.8065, 0.6444], ["O", 0.2267, 0.1949, 0.9094], ["O", 0.7629, 0.4699, 0.8034], ["O", 0.6552, 0.3578, 0.697], ["Ta", 0.9465, 0.5833, 0.8187], ["O", 0.997, 0.5366, 0.7818], ["Ta", 0.6611, 0.4961, 0.937], ["Ta", 0.7229, 0.542, 0.7101], ["O", 0.1971, 0.4364, 0.9172], ["O", 0.4061, 0.2123, 0.7156], ["O", 0.6728, 0.657, 0.7871], ["O", 0.8363, 0.5183, 0.9125], ["Ta", 0.0673, 0.941, 0.7945], ["Ta", 0.1418, 0.2995, 0.7243], ["O", 0.7747, 0.9356, 0.908], ["N", 0.8352, 0.669, 0.9567], ["O", 0.6221, 0.1393, 0.9033], ["O", 0.1153, 0.9159, 0.692], ["Ta", 0.0251, 0.3259, 0.8443], ["N", 0.0381, 0.1198, 0.7471], ["N", 0.3081, 0.1391, 0.6461], ["O", 0.5025, 0.7163, 0.7509], ["O", 0.4787, 0.3491, 0.7932], ["O", 0.8307, 0.5463, 0.8547], ["O", 0.4842, 0.013, 0.7479], ["O", 0.5884, 0.2808, 0.8496], ["O", 0.8941, 0.734, 0.6995], ["Ta", 0.4779, 0.9938, 0.9225], ["O", 0.6647, 0.3584, 0.9597], ["O", 0.2362, 0.0802, 0.8113], ["N", 0.3555, 0.6712, 0.6449], ["O", 0.4985, 0.1027, 0.807], ["O", 0.9667, 0.9941, 0.6426], ["Ta", 0.0055, 0.9532, 0.7223], ["O", 0.8906, 0.205, 0.9226], ["Ta", 0.9451, 0.1708, 0.7812], ["Ta", 0.7924, 0.1229, 0.886], ["Ta", 0.036, 0.3628, 0.9397], ["O", 0.6174, 0.8729, 0.803], ["O", 0.1372, 0.8083, 0.9603], ["Ta", 0.7656, 0.954, 0.8312], ["O", 0.8712, 0.2009, 0.6467], ["O", 0.8235, 0.8347, 0.7432], ["O", 0.6432, 0.9574, 0.8644], ["O", 0.1875, 0.7215, 0.6922], ["O", 0.7028, 0.6852, 0.9106], ["O", 0.6682, 0.8116, 0.6429], ["N", 0.8468, 0.3073, 0.8707], ["Ta", 0.4436, 0.5901, 0.6696], ["Ta", 0.8423, 0.8478, 0.9376], ["N", 0.3727, 0.3069, 0.8533], ["Ta", 0.2865, 0.0942, 0.6837], ["Ta", 0.8239, 0.1121, 0.7185], ["N", 0.3022, 0.4744, 0.698], ["O", 0.7824, 0.1426, 0.8049]]}, "definitions": "The barrier for holes is the channel's valence edge less the insulator's, and that for electrons is the insulator's conduction edge less the channel's. By our own rule, the glass's valence edge passes over one filled level for every 20 anions, which in oxides usually puts it 0.2 to 0.7 eV under the highest, and with nitrogen can put it further. Its conduction edge passes over up to as many empty levels that are spread over fewer than ten atoms.", "run_times": ["r²SCAN and HSE06 on the channel's crystal (4 atoms): 11 s on 16 vCPUs (Intel Xeon).", "melt, quench and vibrations of the glass with PET-MAD, 6 runs (98 atoms): 1,614 to 2,679 s each on 4 vCPUs (AMD EPYC).", "r²SCAN relaxation of the glass in the DFT code, 6 runs (98 atoms): 198 to 735 s each on 16 vCPUs (AMD EPYC, Intel Xeon).", "levels of the glass in the DFT code, once with HSE06 and twice with dielectric-dependent PBE0, 6 runs (98 atoms): 195 to 745 s each on 16 vCPUs (AMD EPYC, Intel Xeon).", "melt and quench of the insulator on the channel with PET-MAD, 10 runs (284 atoms): 784 to 1,603 s each on 16 vCPUs (AMD EPYC, Intel Xeon).", "r²SCAN relaxation of the stack in the DFT code, 10 runs (374 atoms): 345 to 766 s each on 16 vCPUs (AMD EPYC)."]}